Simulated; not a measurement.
{"material": "amorphous Ti₀.₉B₀.₁O₁.₁₉N₀.₅₁ on GaN", "family": "amorphous insulators on GaN and silicon carbide", "design": {"channel": "GaN", "host": "Ti", "guest": "B", "share": 0.1, "nitrogen": 0.3}, "what": "one periodic stack of amorphous Ti₀.₉B₀.₁O₁.₁₉N₀.₅₁ and GaN(0001), with two interfaces", "formula": "Ga120Ti39B4H18N144O57", "method": "Quenched from the melt with the learned potential PET-MAD, and partly relaxed in r²SCAN with the channel's inner planes held. The barriers use this stack's line-up, HSE06 edges for the channel, and dielectric-dependent PBE0 edges for the vibrating glass. The channel is two mirrored halves, whose backs are capped with hydrogen and face each other across a gap.", "check_against_measurements": {"summary": "Barriers for holes were compared with 18 photoemission values from three groups, mostly of simple oxides on GaN. A change of insulator within one group's values was 0.63 eV off, against 1.03 eV for predicting no change, but among the metal oxides alone it was hardly better than predicting no change. Barriers for electrons failed the same check (1.6 eV off, no better than no change), and oxynitrides, the interface's own dipole and the other properties are unchecked.", "properties": {"barrier for holes": {"bar": "missed, with an error in a change of 0.63 eV, where 0.5 was allowed and predicting no change gives 1.03", "least_change_taken_as_resolved": "0.65 eV"}}, "failed": {"barrier for electrons": "an error in a change of 1.63 eV, against a bar of 0.50 and 1.60 for predicting no change"}}, "known_limit": "Against 12 measured cases on GaN and SiC, ten of this method's conduction edges were within about 0.8 eV, as often high as low. MgO's was about 3 eV too low, and that of an oxide of Al and Ti 1.5 eV too high. So a change in the barrier for electrons between insulators was no better than predicting none.", "caveats": ["By our own rule, a cell is partly crystallised if its cations' strongest Bragg peak is over half a perfect crystal's. Glassy ones have 0.15 to 0.4 of it, and some lie between.", "The hybrid's gaps of these glasses can miss those of real films by about 2 eV either way. Silica's is 9.9 eV against a measured 8.9 (Afanas'ev and Stesmans, 2000), and MgO's barriers on GaN are 2.3 eV for holes and 0.1 for electrons, against a measured 1.2 and 2.8 (Supardan and colleagues, 2019)."], "against_photoemission": "This very pair wasn't compared. In the check's TiO₂ on GaN, the insulator's conduction edge over the channel's valence edge is 0.53 eV above one group's measured value, and the barrier for holes is 0.34 eV above one group's measured value. Nitrogen moves the valence edge, and this design may miss by another amount.", "quench_ps": 13.8, "partly_crystallised": false, "strongest_bragg_peak_of_the_cations": 0.416, "barriers_ev": {"electrons": 0.456, "holes": -0.314}, "r2scan_gap_at_one_k_point_ev": 1.639, "largest_force_left_ev_angstrom": 0.048, "structure_from_learned_potential": {"lattice_angstrom": [[9.567, 5.524, 0.0], [-9.567, 5.524, 0.0], [0.0, 0.0, 45.774]], "sites_fractional": [["Ga", 0.9974, 0.5058, 0.6124], ["Ga", 0.1624, 0.8379, 0.6127], ["Ga", 0.9956, 0.0031, 0.6137], ["Ga", 0.1615, 0.3372, 0.612], ["Ga", 0.3279, 0.671, 0.6136], ["Ga", 0.3325, 0.1723, 0.6137], ["Ga", 0.4956, 0.5039, 0.6124], ["Ga", 0.6616, 0.8352, 0.6135], ["Ga", 0.495, 0.0021, 0.613], ["Ga", 0.6644, 0.3384, 0.6114], ["Ga", 0.8308, 0.6719, 0.6109], ["Ga", 0.8314, 0.1686, 0.6115], ["N", 0.1639, 0.6713, 0.5988], ["N", 0.3302, 0.0046, 0.5991], ["N", 0.1643, 0.1702, 0.5999], ["N", 0.3296, 0.5051, 0.599], ["N", 0.4954, 0.8355, 0.5992], ["N", 0.4969, 0.338, 0.5987], ["N", 0.6622, 0.6692, 0.5987], ["N", 0.8283, 0.0002, 0.5985], ["N", 0.663, 0.1688, 0.5996], ["N", 0.8319, 0.5052, 0.5981], ["N", 0.9973, 0.838, 0.5983], ["N", 0.9957, 0.3381, 0.5983], ["Ga", 0.1667, 0.6673, 0.5562], ["Ga", 0.333, 0.0006, 0.5564], ["Ga", 0.1664, 0.1668, 0.5567], ["Ga", 0.333, 0.5011, 0.5563], ["Ga", 0.4994, 0.8333, 0.5565], ["Ga", 0.4992, 0.3338, 0.5561], ["Ga", 0.6659, 0.6671, 0.556], ["Ga", 0.8328, 0.9994, 0.5562], ["Ga", 0.666, 0.1665, 0.5563], ["Ga", 0.8336, 0.5008, 0.5557], ["Ga", 0.0001, 0.8342, 0.556], ["Ga", 0.9996, 0.3341, 0.5559], ["N", 0.0, 0.5, 0.5422], ["N", 0.1667, 0.8333, 0.5422], ["N", 0.0, 0.0, 0.5422], ["N", 0.1667, 0.3333, 0.5422], ["N", 0.3333, 0.6667, 0.5422], ["N", 0.3333, 0.1667, 0.5422], ["N", 0.5, 0.5, 0.5422], ["N", 0.6667, 0.8333, 0.5422], ["N", 0.5, 0.0, 0.5422], ["N", 0.6667, 0.3333, 0.5422], ["N", 0.8333, 0.6667, 0.5422], ["N", 0.8333, 0.1667, 0.5422], ["Ga", 0.0, 0.5, 0.4995], ["Ga", 0.1667, 0.8333, 0.4995], ["Ga", 0.0, 0.0, 0.4995], ["Ga", 0.1667, 0.3333, 0.4995], ["Ga", 0.3333, 0.6667, 0.4995], ["Ga", 0.3333, 0.1667, 0.4995], ["Ga", 0.5, 0.5, 0.4995], ["Ga", 0.6667, 0.8333, 0.4995], ["Ga", 0.5, 0.0, 0.4995], ["Ga", 0.6667, 0.3333, 0.4995], ["Ga", 0.8333, 0.6667, 0.4995], ["Ga", 0.8333, 0.1667, 0.4995], ["N", 0.1667, 0.6667, 0.4855], ["N", 0.3333, 1.0, 0.4855], ["N", 0.1667, 0.1667, 0.4855], ["N", 0.3333, 0.5, 0.4855], ["N", 0.5, 0.8333, 0.4855], ["N", 0.5, 0.3333, 0.4855], ["N", 0.6667, 0.6667, 0.4855], ["N", 0.8333, 1.0, 0.4855], ["N", 0.6667, 0.1667, 0.4855], ["N", 0.8333, 0.5, 0.4855], ["N", 0.0, 0.8333, 0.4855], ["N", 1.0, 0.3333, 0.4855], ["Ga", 0.1667, 0.6667, 0.4427], ["Ga", 0.3333, 1.0, 0.4427], ["Ga", 0.1667, 0.1667, 0.4427], ["Ga", 0.3333, 0.5, 0.4427], ["Ga", 0.5, 0.8333, 0.4427], ["Ga", 0.5, 0.3333, 0.4427], ["Ga", 0.6667, 0.6667, 0.4427], ["Ga", 0.8333, 1.0, 0.4427], ["Ga", 0.6667, 0.1667, 0.4427], ["Ga", 0.8333, 0.5, 0.4427], ["Ga", 0.0, 0.8333, 0.4427], ["Ga", 1.0, 0.3333, 0.4427], ["N", 0.0, 0.5, 0.4288], ["N", 0.1667, 0.8333, 0.4288], ["N", 0.0, 0.0, 0.4288], ["N", 0.1667, 0.3333, 0.4288], ["N", 0.3333, 0.6667, 0.4288], ["N", 0.3333, 0.1667, 0.4288], ["N", 0.5, 0.5, 0.4288], ["N", 0.6667, 0.8333, 0.4288], ["N", 0.5, 0.0, 0.4288], ["N", 0.6667, 0.3333, 0.4288], ["N", 0.8333, 0.6667, 0.4288], ["N", 0.8333, 0.1667, 0.4288], ["Ga", 0.0, 0.5, 0.386], ["Ga", 0.1667, 0.8333, 0.386], ["Ga", 0.0, 0.0, 0.386], ["Ga", 0.1667, 0.3333, 0.386], ["Ga", 0.3333, 0.6667, 0.386], ["Ga", 0.3333, 0.1667, 0.386], ["Ga", 0.5, 0.5, 0.386], ["Ga", 0.6667, 0.8333, 0.386], ["Ga", 0.5, 0.0, 0.386], ["Ga", 0.6667, 0.3333, 0.386], ["Ga", 0.8333, 0.6667, 0.386], ["Ga", 0.8333, 0.1667, 0.386], ["N", 0.1667, 0.6667, 0.372], ["N", 0.3333, 1.0, 0.372], ["N", 0.1667, 0.1667, 0.372], ["N", 0.3333, 0.5, 0.372], ["N", 0.5, 0.8333, 0.372], ["N", 0.5, 0.3333, 0.372], ["N", 0.6667, 0.6667, 0.372], ["N", 0.8333, 1.0, 0.372], ["N", 0.6667, 0.1667, 0.372], ["N", 0.8333, 0.5, 0.372], ["N", 0.0, 0.8333, 0.372], ["N", 1.0, 0.3333, 0.372], ["H", 0.3333, 1.0, 0.3497], ["H", 0.1667, 0.1667, 0.3497], ["H", 0.3333, 0.5, 0.3497], ["H", 0.5, 0.8333, 0.3497], ["H", 0.6667, 0.6667, 0.3497], ["H", 0.6667, 0.1667, 0.3497], ["H", 0.8333, 0.5, 0.3497], ["H", 0.0, 0.8333, 0.3497], ["H", 1.0, 0.3333, 0.3497], ["Ga", 0.0034, 0.5035, 0.0012], ["Ga", 0.1742, 0.8382, 0.0009], ["Ga", 0.0065, 0.0079, 0.0012], ["Ga", 0.1734, 0.3385, 0.9993], ["Ga", 0.3416, 0.6728, 0.9982], ["Ga", 0.3396, 0.1739, 0.0002], ["Ga", 0.5051, 0.5072, 0.0001], ["Ga", 0.6729, 0.8387, 0.999], ["Ga", 0.5042, 0.0042, 0.9994], ["Ga", 0.6709, 0.3372, 0.0012], ["Ga", 0.8408, 0.6746, 0.0004], ["Ga", 0.8404, 0.1719, 0.9991], ["N", 0.1726, 0.6694, 0.0136], ["N", 0.3388, 0.0063, 0.0137], ["N", 0.1737, 0.172, 0.0144], ["N", 0.3374, 0.506, 0.0138], ["N", 0.5067, 0.8401, 0.0136], ["N", 0.5057, 0.3402, 0.0141], ["N", 0.6726, 0.6714, 0.0139], ["N", 0.8372, 0.0057, 0.0139], ["N", 0.6722, 0.1691, 0.0135], ["N", 0.8363, 0.5051, 0.0142], ["N", 0.0086, 0.8412, 0.0144], ["N", 0.0055, 0.3375, 0.0137], ["Ga", 0.1681, 0.6669, 0.0566], ["Ga", 0.3342, 0.001, 0.0567], ["Ga", 0.1677, 0.1675, 0.0569], ["Ga", 0.3337, 0.501, 0.0564], ["Ga", 0.5009, 0.8341, 0.0563], ["Ga", 0.5006, 0.3345, 0.0569], ["Ga", 0.6673, 0.6673, 0.0566], ["Ga", 0.8332, 0.0006, 0.0566], ["Ga", 0.6675, 0.1663, 0.0565], ["Ga", 0.8336, 0.5009, 0.057], ["Ga", 0.0012, 0.8345, 0.057], ["Ga", 0.0008, 0.3334, 0.0566], ["N", 0.0, 0.5, 0.0707], ["N", 0.1667, 0.8333, 0.0707], ["N", 0.0, 0.0, 0.0707], ["N", 0.1667, 0.3333, 0.0707], ["N", 0.3333, 0.6667, 0.0707], ["N", 0.3333, 0.1667, 0.0707], ["N", 0.5, 0.5, 0.0707], ["N", 0.6667, 0.8333, 0.0707], ["N", 0.5, 0.0, 0.0707], ["N", 0.6667, 0.3333, 0.0707], ["N", 0.8333, 0.6667, 0.0707], ["N", 0.8333, 0.1667, 0.0707], ["Ga", 0.0, 0.5, 0.1135], ["Ga", 0.1667, 0.8333, 0.1135], ["Ga", 0.0, 0.0, 0.1135], ["Ga", 0.1667, 0.3333, 0.1135], ["Ga", 0.3333, 0.6667, 0.1135], ["Ga", 0.3333, 0.1667, 0.1135], ["Ga", 0.5, 0.5, 0.1135], ["Ga", 0.6667, 0.8333, 0.1135], ["Ga", 0.5, 0.0, 0.1135], ["Ga", 0.6667, 0.3333, 0.1135], ["Ga", 0.8333, 0.6667, 0.1135], ["Ga", 0.8333, 0.1667, 0.1135], ["N", 0.1667, 0.6667, 0.1275], ["N", 0.3333, 1.0, 0.1275], ["N", 0.1667, 0.1667, 0.1275], ["N", 0.3333, 0.5, 0.1275], ["N", 0.5, 0.8333, 0.1275], ["N", 0.5, 0.3333, 0.1275], ["N", 0.6667, 0.6667, 0.1275], ["N", 0.8333, 1.0, 0.1275], ["N", 0.6667, 0.1667, 0.1275], ["N", 0.8333, 0.5, 0.1275], ["N", 0.0, 0.8333, 0.1275], ["N", 1.0, 0.3333, 0.1275], ["Ga", 0.1667, 0.6667, 0.1702], ["Ga", 0.3333, 1.0, 0.1702], ["Ga", 0.1667, 0.1667, 0.1702], ["Ga", 0.3333, 0.5, 0.1702], ["Ga", 0.5, 0.8333, 0.1702], ["Ga", 0.5, 0.3333, 0.1702], ["Ga", 0.6667, 0.6667, 0.1702], ["Ga", 0.8333, 1.0, 0.1702], ["Ga", 0.6667, 0.1667, 0.1702], ["Ga", 0.8333, 0.5, 0.1702], ["Ga", 0.0, 0.8333, 0.1702], ["Ga", 1.0, 0.3333, 0.1702], ["N", 0.0, 0.5, 0.1842], ["N", 0.1667, 0.8333, 0.1842], ["N", 0.0, 0.0, 0.1842], ["N", 0.1667, 0.3333, 0.1842], ["N", 0.3333, 0.6667, 0.1842], ["N", 0.3333, 0.1667, 0.1842], ["N", 0.5, 0.5, 0.1842], ["N", 0.6667, 0.8333, 0.1842], ["N", 0.5, 0.0, 0.1842], ["N", 0.6667, 0.3333, 0.1842], ["N", 0.8333, 0.6667, 0.1842], ["N", 0.8333, 0.1667, 0.1842], ["Ga", 0.0, 0.5, 0.227], ["Ga", 0.1667, 0.8333, 0.227], ["Ga", 0.0, 0.0, 0.227], ["Ga", 0.1667, 0.3333, 0.227], ["Ga", 0.3333, 0.6667, 0.227], ["Ga", 0.3333, 0.1667, 0.227], ["Ga", 0.5, 0.5, 0.227], ["Ga", 0.6667, 0.8333, 0.227], ["Ga", 0.5, 0.0, 0.227], ["Ga", 0.6667, 0.3333, 0.227], ["Ga", 0.8333, 0.6667, 0.227], ["Ga", 0.8333, 0.1667, 0.227], ["N", 0.1667, 0.6667, 0.2409], ["N", 0.3333, 1.0, 0.2409], ["N", 0.1667, 0.1667, 0.2409], ["N", 0.3333, 0.5, 0.2409], ["N", 0.5, 0.8333, 0.2409], ["N", 0.5, 0.3333, 0.2409], ["N", 0.6667, 0.6667, 0.2409], ["N", 0.8333, 1.0, 0.2409], ["N", 0.6667, 0.1667, 0.2409], ["N", 0.8333, 0.5, 0.2409], ["N", 0.0, 0.8333, 0.2409], ["N", 1.0, 0.3333, 0.2409], ["H", 0.3333, 1.0, 0.2632], ["H", 0.1667, 0.1667, 0.2632], ["H", 0.3333, 0.5, 0.2632], ["H", 0.5, 0.8333, 0.2632], ["H", 0.6667, 0.6667, 0.2632], ["H", 0.6667, 0.1667, 0.2632], ["H", 0.8333, 0.5, 0.2632], ["H", 0.0, 0.8333, 0.2632], ["H", 1.0, 0.3333, 0.2632], ["Ti", 0.8478, 0.8501, 0.9384], ["O", 0.0469, 0.9111, 0.7583], ["O", 0.4808, 0.0151, 0.9582], ["O", 0.1888, 0.8185, 0.96], ["O", 0.1625, 0.2113, 0.751], ["Ti", 0.3395, 0.9869, 0.868], ["O", 0.2421, 0.8279, 0.8453], ["Ti", 0.5252, 0.6926, 0.937], ["O", 0.1575, 0.3669, 0.6518], ["N", 0.6889, 0.149, 0.7451], ["Ti", 0.3142, 0.4892, 0.676], ["Ti", 0.6168, 0.1355, 0.8186], ["N", 0.925, 0.0125, 0.9087], ["O", 0.8916, 0.529, 0.9119], ["Ti", 0.1919, 0.8943, 0.7382], ["N", 0.1725, 0.6835, 0.9136], ["Ti", 0.0071, 0.936, 0.8839], ["N", 0.1526, 0.841, 0.6544], ["O", 0.7589, 0.9661, 0.8499], ["O", 0.3125, 0.6757, 0.6552], ["N", 0.6608, 0.9877, 0.6997], ["O", 0.9809, 0.3452, 0.9112], ["O", 0.4629, 0.6746, 0.7014], ["O", 0.4889, 0.514, 0.9592], ["N", 0.3371, 0.3715, 0.7008], ["O", 0.343, 0.693, 0.8008], ["O", 0.9194, 0.1232, 0.7854], ["Ti", 0.8458, 0.3407, 0.9368], ["Ti", 0.0222, 0.173, 0.9342], ["Ti", 0.3743, 0.5406, 0.871], ["O", 0.24, 0.1128, 0.7984], ["O", 0.6767, 0.24, 0.9117], ["N", 0.8303, 0.6476, 0.7489], ["Ti", 0.0289, 0.6839, 0.9392], ["O", 0.845, 0.3552, 0.6936], ["O", 0.6565, 0.5102, 0.6929], ["B", 0.4377, 0.674, 0.7318], ["O", 0.0774, 0.3962, 0.7605], ["O", 0.8701, 0.2041, 0.9573], ["Ti", 0.17, 0.7093, 0.6777], ["O", 0.0758, 0.5653, 0.8022], ["Ti", 0.8422, 0.0156, 0.6764], ["N", 0.1829, 0.3152, 0.9586], ["Ti", 0.201, 0.3792, 0.734], ["O", 0.8231, 0.6793, 0.6524], ["Ti", 0.8689, 0.278, 0.7687], ["O", 0.9599, 0.1768, 0.7003], ["O", 0.5025, 0.707, 0.8537], ["Ti", 0.5232, 0.1796, 0.7437], ["Ti", 0.5104, 0.1758, 0.9385], ["O", 0.1805, 0.7295, 0.7525], ["Ti", 0.6176, 0.3049, 0.879], ["O", 0.8577, 0.1689, 0.6516], ["Ti", 0.0807, 0.075, 0.7779], ["Ti", 0.803, 0.9648, 0.8104], ["N", 0.3353, 0.0404, 0.7573], ["Ti", 0.9847, 0.3247, 0.6787], ["O", 0.9926, 0.0226, 0.9607], ["O", 0.166, 0.9816, 0.702], ["O", 0.3762, 0.208, 0.9594], ["O", 0.8856, 0.7863, 0.8622], ["B", 0.3459, 0.0958, 0.7875], ["O", 0.9929, 0.8047, 0.912], ["N", 0.7789, 0.3155, 0.7984], ["O", 0.6278, 0.9803, 0.7998], ["Ti", 0.0132, 0.8692, 0.6778], ["Ti", 0.5294, 0.7976, 0.7866], ["N", 0.317, 0.8511, 0.699], ["Ti", 0.5897, 0.8829, 0.8694], ["O", 0.99, 0.5182, 0.6534], ["O", 0.4803, 0.5092, 0.6535], ["N", 0.8073, 0.5849, 0.8051], ["O", 0.6688, 0.3093, 0.9607], ["O", 0.7138, 0.6961, 0.9113], ["Ti", 0.8166, 0.4823, 0.6758], ["N", 0.3346, 0.5551, 0.7475], ["O", 0.5121, 0.8218, 0.9078], ["Ti", 0.5073, 0.855, 0.6778], ["O", 0.1508, 0.466, 0.6998], ["Ti", 0.312, 0.2283, 0.8788], ["O", 0.5844, 0.3539, 0.7558], ["N", 0.3849, 0.71, 0.9573], ["N", 0.7028, 0.486, 0.8649], ["O", 0.4011, 0.5226, 0.9092], ["Ti", 0.4715, 0.337, 0.6833], ["B", 0.91, 0.6612, 0.7259], ["Ti", 0.1994, 0.5976, 0.7714], ["O", 0.718, 0.2702, 0.8511], ["O", 0.887, 0.7157, 0.9609], ["N", 0.6883, 0.8234, 0.9579], ["O", 0.5199, 0.9868, 0.8541], ["Ti", 0.849, 0.7503, 0.7856], ["O", 0.3625, 0.1847, 0.654], ["Ti", 0.8215, 0.4656, 0.8344], ["O", 0.9729, 0.5049, 0.9607], ["Ti", 0.1671, 0.6466, 0.8357], ["O", 0.5134, 0.7986, 0.7468], ["N", 0.1928, 0.0391, 0.8704], ["Ti", 0.054, 0.5244, 0.892], ["Ti", 0.7631, 0.4632, 0.7708], ["O", 0.6787, 0.37, 0.6511], ["O", 0.3411, 0.3769, 0.8553], ["N", 0.4766, 0.1331, 0.8009], ["Ti", 0.3416, 0.3534, 0.9389], ["O", 0.8765, 0.4268, 0.7487], ["N", 0.9909, 0.5669, 0.8564], ["Ti", 0.345, 0.0215, 0.6798], ["O", 0.2092, 0.5439, 0.8648], ["O", 0.4751, 0.9844, 0.6538], ["B", 0.6772, 0.0677, 0.7228], ["O", 0.4623, 0.2872, 0.9087], ["Ti", 0.3429, 0.8227, 0.9334], ["Ti", 0.6877, 0.6864, 0.6759], ["O", 0.3815, 0.9884, 0.9068], ["N", 0.4705, 0.1816, 0.7038], ["O", 0.8235, 0.8324, 0.6967], ["N", 0.9774, 0.99, 0.6548], ["N", 0.9849, 0.6803, 0.7011], ["O", 0.4497, 0.1848, 0.8596], ["N", 0.6462, 0.8266, 0.6553], ["Ti", 0.8166, 0.6438, 0.8887], ["O", 0.198, 0.2389, 0.9086], ["O", 0.9507, 0.9277, 0.8075], ["N", 0.6939, 0.7854, 0.7912]]}, "structure_after_r2scan": {"lattice_angstrom": [[9.567, 5.524, 0.0], [-9.567, 5.524, 0.0], [0.0, 0.0, 45.774]], "sites_fractional": [["Ga", 0.9971, 0.5004, 0.6118], ["Ga", 0.162, 0.8319, 0.6127], ["Ga", 0.9957, 0.9963, 0.6141], ["Ga", 0.1615, 0.3307, 0.6127], ["Ga", 0.3272, 0.664, 0.6136], ["Ga", 0.3329, 0.1654, 0.6137], ["Ga", 0.4964, 0.4989, 0.6128], ["Ga", 0.6616, 0.8287, 0.6133], ["Ga", 0.4945, 0.9948, 0.6137], ["Ga", 0.6637, 0.3321, 0.6125], ["Ga", 0.8308, 0.6653, 0.6107], ["Ga", 0.8315, 0.1614, 0.6125], ["N", 0.1642, 0.6659, 0.5986], ["N", 0.3309, 0.9987, 0.5991], ["N", 0.1646, 0.1643, 0.6001], ["N", 0.3295, 0.4988, 0.5994], ["N", 0.4949, 0.8293, 0.5992], ["N", 0.4972, 0.3328, 0.599], ["N", 0.6627, 0.6635, 0.5985], ["N", 0.8291, 0.9948, 0.5985], ["N", 0.6632, 0.1629, 0.6003], ["N", 0.8302, 0.498, 0.5981], ["N", 0.9971, 0.8318, 0.5982], ["N", 0.9956, 0.332, 0.5989], ["Ga", 0.1669, 0.667, 0.5562], ["Ga", 0.3332, 1.0, 0.5565], ["Ga", 0.1664, 0.166, 0.5569], ["Ga", 0.333, 0.5003, 0.5565], ["Ga", 0.4994, 0.8328, 0.5566], ["Ga", 0.4995, 0.3334, 0.5564], ["Ga", 0.666, 0.6665, 0.5561], ["Ga", 0.8329, 0.9989, 0.5563], ["Ga", 0.6661, 0.1658, 0.5568], ["Ga", 0.833, 0.4998, 0.5558], ["Ga", 0.0, 0.8337, 0.556], ["Ga", 0.9995, 0.3332, 0.5562], ["N", 0.0, 0.5, 0.5422], ["N", 0.1667, 0.8333, 0.5422], ["N", 0.0, 0.0, 0.5422], ["N", 0.1667, 0.3333, 0.5422], ["N", 0.3333, 0.6667, 0.5422], ["N", 0.3333, 0.1667, 0.5422], ["N", 0.5, 0.5, 0.5422], ["N", 0.6667, 0.8333, 0.5422], ["N", 0.5, 0.0, 0.5422], ["N", 0.6667, 0.3333, 0.5422], ["N", 0.8333, 0.6667, 0.5422], ["N", 0.8333, 0.1667, 0.5422], ["Ga", 0.0, 0.5, 0.4995], ["Ga", 0.1667, 0.8333, 0.4995], ["Ga", 0.0, 0.0, 0.4995], ["Ga", 0.1667, 0.3333, 0.4995], ["Ga", 0.3333, 0.6667, 0.4995], ["Ga", 0.3333, 0.1667, 0.4995], ["Ga", 0.5, 0.5, 0.4995], ["Ga", 0.6667, 0.8333, 0.4995], ["Ga", 0.5, 0.0, 0.4995], ["Ga", 0.6667, 0.3333, 0.4995], ["Ga", 0.8333, 0.6667, 0.4995], ["Ga", 0.8333, 0.1667, 0.4995], ["N", 0.1667, 0.6667, 0.4855], ["N", 0.3333, 1.0, 0.4855], ["N", 0.1667, 0.1667, 0.4855], ["N", 0.3333, 0.5, 0.4855], ["N", 0.5, 0.8333, 0.4855], ["N", 0.5, 0.3333, 0.4855], ["N", 0.6667, 0.6667, 0.4855], ["N", 0.8333, 1.0, 0.4855], ["N", 0.6667, 0.1667, 0.4855], ["N", 0.8333, 0.5, 0.4855], ["N", 0.0, 0.8333, 0.4855], ["N", 1.0, 0.3333, 0.4855], ["Ga", 0.1667, 0.6667, 0.4427], ["Ga", 0.3333, 1.0, 0.4427], ["Ga", 0.1667, 0.1667, 0.4427], ["Ga", 0.3333, 0.5, 0.4427], ["Ga", 0.5, 0.8333, 0.4427], ["Ga", 0.5, 0.3333, 0.4427], ["Ga", 0.6667, 0.6667, 0.4427], ["Ga", 0.8333, 1.0, 0.4427], ["Ga", 0.6667, 0.1667, 0.4427], ["Ga", 0.8333, 0.5, 0.4427], ["Ga", 0.0, 0.8333, 0.4427], ["Ga", 1.0, 0.3333, 0.4427], ["N", 0.0, 0.5, 0.4288], ["N", 0.1667, 0.8333, 0.4288], ["N", 0.0, 0.0, 0.4288], ["N", 0.1667, 0.3333, 0.4288], ["N", 0.3333, 0.6667, 0.4288], ["N", 0.3333, 0.1667, 0.4288], ["N", 0.5, 0.5, 0.4288], ["N", 0.6667, 0.8333, 0.4288], ["N", 0.5, 0.0, 0.4288], ["N", 0.6667, 0.3333, 0.4288], ["N", 0.8333, 0.6667, 0.4288], ["N", 0.8333, 0.1667, 0.4288], ["Ga", 0.0, 0.5, 0.386], ["Ga", 0.1667, 0.8333, 0.386], ["Ga", 0.0, 0.0, 0.386], ["Ga", 0.1667, 0.3333, 0.386], ["Ga", 0.3333, 0.6667, 0.386], ["Ga", 0.3333, 0.1667, 0.386], ["Ga", 0.5, 0.5, 0.386], ["Ga", 0.6667, 0.8333, 0.386], ["Ga", 0.5, 0.0, 0.386], ["Ga", 0.6667, 0.3333, 0.386], ["Ga", 0.8333, 0.6667, 0.386], ["Ga", 0.8333, 0.1667, 0.386], ["N", 0.1667, 0.6667, 0.372], ["N", 0.3333, 1.0, 0.372], ["N", 0.1667, 0.1667, 0.372], ["N", 0.3333, 0.5, 0.372], ["N", 0.5, 0.8333, 0.372], ["N", 0.5, 0.3333, 0.372], ["N", 0.6667, 0.6667, 0.372], ["N", 0.8333, 1.0, 0.372], ["N", 0.6667, 0.1667, 0.372], ["N", 0.8333, 0.5, 0.372], ["N", 0.0, 0.8333, 0.372], ["N", 1.0, 0.3333, 0.372], ["H", 0.3333, 1.0, 0.3497], ["H", 0.1667, 0.1667, 0.3497], ["H", 0.3333, 0.5, 0.3497], ["H", 0.5, 0.8333, 0.3497], ["H", 0.6667, 0.6667, 0.3497], ["H", 0.6667, 0.1667, 0.3497], ["H", 0.8333, 0.5, 0.3497], ["H", 0.0, 0.8333, 0.3497], ["H", 1.0, 0.3333, 0.3497], ["Ga", 0.0014, 0.4998, 0.0015], ["Ga", 0.1701, 0.8341, 0.0006], ["Ga", 0.0043, 0.0049, 0.0006], ["Ga", 0.1706, 0.3355, 0.9991], ["Ga", 0.3413, 0.6706, 0.997], ["Ga", 0.3372, 0.1714, 0.0009], ["Ga", 0.5027, 0.5037, 0.9999], ["Ga", 0.6716, 0.8351, 0.9985], ["Ga", 0.5015, 0.002, 0.9992], ["Ga", 0.67, 0.3361, 0.0023], ["Ga", 0.8385, 0.6709, 0.0008], ["Ga", 0.8376, 0.1683, 0.9997], ["N", 0.1718, 0.6669, 0.0133], ["N", 0.3355, 0.0024, 0.0137], ["N", 0.1708, 0.169, 0.0145], ["N", 0.3356, 0.504, 0.0136], ["N", 0.5055, 0.8381, 0.0131], ["N", 0.5041, 0.338, 0.0146], ["N", 0.6703, 0.6679, 0.0141], ["N", 0.8357, 0.0024, 0.0139], ["N", 0.6696, 0.1665, 0.0138], ["N", 0.8359, 0.5032, 0.0149], ["N", 0.0064, 0.8387, 0.0144], ["N", 0.0033, 0.3342, 0.014], ["Ga", 0.1683, 0.6666, 0.0563], ["Ga", 0.3337, 0.0004, 0.0566], ["Ga", 0.1671, 0.1671, 0.0568], ["Ga", 0.3333, 0.5009, 0.0561], ["Ga", 0.5008, 0.8338, 0.0559], ["Ga", 0.5004, 0.3346, 0.057], ["Ga", 0.6668, 0.6667, 0.0565], ["Ga", 0.833, 1.0, 0.0564], ["Ga", 0.6669, 0.1657, 0.0566], ["Ga", 0.8336, 0.5008, 0.0572], ["Ga", 0.0011, 0.8344, 0.0568], ["Ga", 0.0007, 0.3331, 0.0566], ["N", 0.0, 0.5, 0.0707], ["N", 0.1667, 0.8333, 0.0707], ["N", 0.0, 0.0, 0.0707], ["N", 0.1667, 0.3333, 0.0707], ["N", 0.3333, 0.6667, 0.0707], ["N", 0.3333, 0.1667, 0.0707], ["N", 0.5, 0.5, 0.0707], ["N", 0.6667, 0.8333, 0.0707], ["N", 0.5, 0.0, 0.0707], ["N", 0.6667, 0.3333, 0.0707], ["N", 0.8333, 0.6667, 0.0707], ["N", 0.8333, 0.1667, 0.0707], ["Ga", 0.0, 0.5, 0.1135], ["Ga", 0.1667, 0.8333, 0.1135], ["Ga", 0.0, 0.0, 0.1135], ["Ga", 0.1667, 0.3333, 0.1135], ["Ga", 0.3333, 0.6667, 0.1135], ["Ga", 0.3333, 0.1667, 0.1135], ["Ga", 0.5, 0.5, 0.1135], ["Ga", 0.6667, 0.8333, 0.1135], ["Ga", 0.5, 0.0, 0.1135], ["Ga", 0.6667, 0.3333, 0.1135], ["Ga", 0.8333, 0.6667, 0.1135], ["Ga", 0.8333, 0.1667, 0.1135], ["N", 0.1667, 0.6667, 0.1275], ["N", 0.3333, 1.0, 0.1275], ["N", 0.1667, 0.1667, 0.1275], ["N", 0.3333, 0.5, 0.1275], ["N", 0.5, 0.8333, 0.1275], ["N", 0.5, 0.3333, 0.1275], ["N", 0.6667, 0.6667, 0.1275], ["N", 0.8333, 1.0, 0.1275], ["N", 0.6667, 0.1667, 0.1275], ["N", 0.8333, 0.5, 0.1275], ["N", 0.0, 0.8333, 0.1275], ["N", 1.0, 0.3333, 0.1275], ["Ga", 0.1667, 0.6667, 0.1702], ["Ga", 0.3333, 1.0, 0.1702], ["Ga", 0.1667, 0.1667, 0.1702], ["Ga", 0.3333, 0.5, 0.1702], ["Ga", 0.5, 0.8333, 0.1702], ["Ga", 0.5, 0.3333, 0.1702], ["Ga", 0.6667, 0.6667, 0.1702], ["Ga", 0.8333, 1.0, 0.1702], ["Ga", 0.6667, 0.1667, 0.1702], ["Ga", 0.8333, 0.5, 0.1702], ["Ga", 0.0, 0.8333, 0.1702], ["Ga", 1.0, 0.3333, 0.1702], ["N", 0.0, 0.5, 0.1842], ["N", 0.1667, 0.8333, 0.1842], ["N", 0.0, 0.0, 0.1842], ["N", 0.1667, 0.3333, 0.1842], ["N", 0.3333, 0.6667, 0.1842], ["N", 0.3333, 0.1667, 0.1842], ["N", 0.5, 0.5, 0.1842], ["N", 0.6667, 0.8333, 0.1842], ["N", 0.5, 0.0, 0.1842], ["N", 0.6667, 0.3333, 0.1842], ["N", 0.8333, 0.6667, 0.1842], ["N", 0.8333, 0.1667, 0.1842], ["Ga", 0.0, 0.5, 0.227], ["Ga", 0.1667, 0.8333, 0.227], ["Ga", 0.0, 0.0, 0.227], ["Ga", 0.1667, 0.3333, 0.227], ["Ga", 0.3333, 0.6667, 0.227], ["Ga", 0.3333, 0.1667, 0.227], ["Ga", 0.5, 0.5, 0.227], ["Ga", 0.6667, 0.8333, 0.227], ["Ga", 0.5, 0.0, 0.227], ["Ga", 0.6667, 0.3333, 0.227], ["Ga", 0.8333, 0.6667, 0.227], ["Ga", 0.8333, 0.1667, 0.227], ["N", 0.1667, 0.6667, 0.2409], ["N", 0.3333, 1.0, 0.2409], ["N", 0.1667, 0.1667, 0.2409], ["N", 0.3333, 0.5, 0.2409], ["N", 0.5, 0.8333, 0.2409], ["N", 0.5, 0.3333, 0.2409], ["N", 0.6667, 0.6667, 0.2409], ["N", 0.8333, 1.0, 0.2409], ["N", 0.6667, 0.1667, 0.2409], ["N", 0.8333, 0.5, 0.2409], ["N", 0.0, 0.8333, 0.2409], ["N", 1.0, 0.3333, 0.2409], ["H", 0.3333, 1.0, 0.2632], ["H", 0.1667, 0.1667, 0.2632], ["H", 0.3333, 0.5, 0.2632], ["H", 0.5, 0.8333, 0.2632], ["H", 0.6667, 0.6667, 0.2632], ["H", 0.6667, 0.1667, 0.2632], ["H", 0.8333, 0.5, 0.2632], ["H", 0.0, 0.8333, 0.2632], ["H", 1.0, 0.3333, 0.2632], ["Ti", 0.8461, 0.8355, 0.9385], ["O", 0.0589, 0.8795, 0.7554], ["O", 0.4726, 0.0142, 0.9585], ["O", 0.1775, 0.8072, 0.9599], ["O", 0.1722, 0.1772, 0.7519], ["Ti", 0.3302, 0.9545, 0.8651], ["O", 0.229, 0.7968, 0.8425], ["Ti", 0.5257, 0.6836, 0.9358], ["O", 0.1559, 0.3434, 0.6527], ["N", 0.6871, 0.1091, 0.7468], ["Ti", 0.3146, 0.4633, 0.6782], ["Ti", 0.6171, 0.0936, 0.8192], ["N", 0.9183, 0.9921, 0.9082], ["O", 0.8861, 0.5074, 0.9122], ["Ti", 0.2043, 0.8609, 0.7366], ["N", 0.1597, 0.6584, 0.9152], ["Ti", 0.9931, 0.9099, 0.8823], ["N", 0.1548, 0.8313, 0.6542], ["O", 0.7704, 0.9454, 0.8479], ["O", 0.3084, 0.6601, 0.6551], ["N", 0.6522, 0.9541, 0.7001], ["O", 0.978, 0.323, 0.9122], ["O", 0.4517, 0.6485, 0.7016], ["O", 0.4835, 0.5043, 0.9595], ["N", 0.3472, 0.3478, 0.7002], ["O", 0.3338, 0.6513, 0.802], ["O", 0.9164, 0.0826, 0.7843], ["Ti", 0.8416, 0.3239, 0.9374], ["Ti", 0.0208, 0.1581, 0.9318], ["Ti", 0.3731, 0.517, 0.8704], ["O", 0.2372, 0.0604, 0.7982], ["O", 0.6726, 0.2217, 0.9138], ["N", 0.8337, 0.6103, 0.7501], ["Ti", 0.0119, 0.6589, 0.9382], ["O", 0.8547, 0.3388, 0.6921], ["O", 0.6629, 0.4951, 0.694], ["B", 0.4348, 0.6468, 0.7323], ["O", 0.0835, 0.3583, 0.7624], ["O", 0.858, 0.1904, 0.9586], ["Ti", 0.1667, 0.6939, 0.6758], ["O", 0.0679, 0.5312, 0.8014], ["Ti", 0.8267, 0.9787, 0.6761], ["N", 0.1759, 0.3088, 0.9587], ["Ti", 0.2074, 0.3451, 0.7357], ["O", 0.8203, 0.6581, 0.6518], ["Ti", 0.8723, 0.2395, 0.7695], ["O", 0.9464, 0.1386, 0.7019], ["O", 0.5049, 0.6758, 0.8514], ["Ti", 0.5267, 0.1463, 0.7422], ["Ti", 0.5152, 0.1815, 0.9411], ["O", 0.1843, 0.6956, 0.752], ["Ti", 0.6092, 0.2722, 0.8792], ["O", 0.8572, 0.1457, 0.6521], ["Ti", 0.0844, 0.0307, 0.7766], ["Ti", 0.8022, 0.9293, 0.8086], ["N", 0.3483, 0.0049, 0.7572], ["Ti", 0.9854, 0.2867, 0.6805], ["O", 0.9888, 0.0086, 0.9602], ["O", 0.1688, 0.9654, 0.7018], ["O", 0.3735, 0.207, 0.9608], ["O", 0.8679, 0.7544, 0.8618], ["B", 0.3486, 0.0511, 0.7877], ["O", 0.9803, 0.7814, 0.9112], ["N", 0.7845, 0.2776, 0.7993], ["O", 0.6221, 0.9323, 0.8004], ["Ti", 0.0132, 0.8561, 0.6788], ["Ti", 0.5218, 0.7517, 0.7873], ["N", 0.3085, 0.8312, 0.6996], ["Ti", 0.5951, 0.8538, 0.8666], ["O", 0.9931, 0.5188, 0.6523], ["O", 0.4905, 0.5041, 0.6539], ["N", 0.7971, 0.5389, 0.8059], ["O", 0.6696, 0.313, 0.9619], ["O", 0.7054, 0.6694, 0.9129], ["Ti", 0.8278, 0.4678, 0.6754], ["N", 0.3388, 0.525, 0.7486], ["O", 0.5405, 0.8038, 0.9044], ["Ti", 0.5036, 0.829, 0.6767], ["O", 0.1513, 0.4241, 0.7023], ["Ti", 0.3051, 0.1978, 0.8791], ["O", 0.5865, 0.3149, 0.7573], ["N", 0.3858, 0.7068, 0.9561], ["N", 0.6978, 0.4524, 0.8661], ["O", 0.3945, 0.5047, 0.9092], ["Ti", 0.4835, 0.3137, 0.6825], ["B", 0.9124, 0.6353, 0.7264], ["Ti", 0.197, 0.5609, 0.7717], ["O", 0.7059, 0.2325, 0.8516], ["O", 0.8845, 0.7029, 0.9616], ["N", 0.6879, 0.8114, 0.9581], ["O", 0.5158, 0.9543, 0.8536], ["Ti", 0.8369, 0.7038, 0.7868], ["O", 0.3657, 0.167, 0.6537], ["Ti", 0.815, 0.4251, 0.835], ["O", 0.9657, 0.4889, 0.9616], ["Ti", 0.1599, 0.6146, 0.8344], ["O", 0.5105, 0.7697, 0.7475], ["N", 0.1813, 0.0093, 0.8708], ["Ti", 0.0535, 0.4996, 0.892], ["Ti", 0.7665, 0.4228, 0.7708], ["O", 0.6729, 0.3538, 0.6524], ["O", 0.3303, 0.3475, 0.8566], ["N", 0.4734, 0.0878, 0.8033], ["Ti", 0.3326, 0.3437, 0.9395], ["O", 0.8807, 0.3866, 0.749], ["N", 0.9849, 0.5293, 0.8564], ["Ti", 0.3409, 0.0015, 0.6794], ["O", 0.2102, 0.5262, 0.8658], ["O", 0.4703, 0.9623, 0.654], ["B", 0.6735, 0.0286, 0.7244], ["O", 0.4563, 0.2594, 0.909], ["Ti", 0.3166, 0.8079, 0.935], ["Ti", 0.6839, 0.6548, 0.6754], ["O", 0.362, 0.9362, 0.9028], ["N", 0.4772, 0.1607, 0.7027], ["O", 0.8208, 0.8106, 0.696], ["N", 0.9757, 0.9692, 0.6548], ["N", 0.9847, 0.6592, 0.701], ["O", 0.4372, 0.1552, 0.8602], ["N", 0.6463, 0.813, 0.6549], ["Ti", 0.8025, 0.6172, 0.889], ["O", 0.1928, 0.2162, 0.9101], ["O", 0.9451, 0.8823, 0.8053], ["N", 0.6847, 0.7386, 0.7916]]}, "definitions": "The barrier for holes is the channel's valence edge less the insulator's, and that for electrons is the insulator's conduction edge less the channel's. By our own rule, the glass's valence edge passes over one filled level for every 20 anions, which in oxides usually puts it 0.2 to 0.7 eV under the highest, and with nitrogen can put it further. Its conduction edge passes over up to as many empty levels that are spread over fewer than ten atoms.", "run_times": ["r²SCAN and HSE06 on the channel's crystal (4 atoms): 11 s on 16 vCPUs (Intel Xeon).", "melt, quench and vibrations of the glass with PET-MAD, 6 runs (108 atoms): 790 to 1,838 s each on 4 vCPUs (AMD EPYC, Intel Xeon).", "r²SCAN relaxation of the glass in the DFT code, 6 runs (108 atoms): 291 to 974 s each on 16 vCPUs (AMD EPYC, Intel Xeon).", "levels of the glass in the DFT code, once with HSE06 and twice with dielectric-dependent PBE0, 6 runs (108 atoms): 263 to 928 s each on 16 vCPUs (AMD EPYC, Intel Xeon).", "melt and quench of the insulator on the channel with PET-MAD, 10 runs (292 atoms): 612 to 6,033 s each on 16 vCPUs (AMD EPYC, Intel Xeon).", "r²SCAN relaxation of the stack in the DFT code, 10 runs (382 atoms): 418 to 1,935 s each on 16 vCPUs (AMD EPYC, Intel Xeon)."]}